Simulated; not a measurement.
{"formula": "ZnMnAl4Se8", "space_group": "C2", "property": "lattice thermal conductivity", "of": {"temperature_K": 600}, "method": {"name": "the phonons' Boltzmann equation with three-phonon, four-phonon and isotope scattering but none by spins, and wave-like tunnelling between branches, on forces from r²SCAN", "program": "The DFT code, phono3py 4.13 and FourPhonon 1.3, with our own scripts for the force constants", "known_error": "In our test of r²SCAN near 300 K on 44 crystals that are bonded in three dimensions, it lay typically 13% above single crystals' measured values and 50% above polycrystals', and one in ten was off by a factor of 2. None of those was a metal or a magnet, or held hydrogen."}, "notes": ["The crystal is taken as perfectly ordered, and any mixing of its elements on one kind of site, as in a solid solution, would usually lower the conductivity, and greatly if their masses differ widely.", "The conductivity is a mean over directions, for the perfect lattice as it is at 0 K, whether or not that survives to this temperature.", "The force constants were fitted to the forces in 70 randomly displaced supercells, with Born charges found by perturbation theory with PBEsol+U, on the crystal as relaxed in that, with a U of 3.9 eV on Mn.", "The strongest bonds set the cubic forces' share, which says little of a loosely held atom.", "The carriers' medians are weighted by the heat that each mode carries, and that of the free path needn't be the product of the other two. These medians follow whichever modes still carry the heat, so more scattering can raise them.", "Branches are counted from the lowest at each wavevector.", "The phonons' mesh has 490 wavevectors, and a listed mode's share of the heat is that of all its equivalent wavevectors together. The modes nearest Γ also stand for the longer waves that the mesh misses, so their shares, and those of the lowest frequencies, depend on the mesh.", "Tunnelling between branches is in the conductivity, and is left out of the shares of the heat and of the medians.", "An element's sites are numbered in the order in which the structure lists them.", "The heat capacity and the diffusivity too are the vibrations' alone.", "Wavevectors q are in the reciprocal axes of the conventional cell.", "The remaining notes are on the crystal's structure and ground state.", "r²SCAN can choose the wrong magnetic order, or give one to a crystal that really has none."], "caution": "The crystal's structure or ground state is in some doubt; see the notes after the results.", "values": {"conductivity_W_per_m_K": 3.2, "conductivity_by_axis_W_per_m_K": {"a": 3.0, "b": 3.7, "c": 3.0}, "isotopically_pure_conductivity_W_per_m_K": 3.3, "conductivity_in_100_nm_grains_W_per_m_K": 2.1, "conductivity_by_axis_within_one_100_nm_grain_W_per_m_K": {"a": 2.0, "b": 2.4, "c": 1.9}, "frequency_below_which_heat_is_carried_in_100_nm_grains_cm-1": {"50%": 45, "90%": 105}, "percent_of_heat_by_the_lowest_three_branches_in_100_nm_grains": 71, "lattice_thermal_diffusivity_mm2_per_s": 2.0, "isochoric_heat_capacity_MJ_per_m3_K": 1.64, "heat_carriers": {"median_free_path_nm": 51, "median_speed_km_per_s": 2.3, "median_lifetime_ps": 20, "percent_of_heat_capacity_that_carries_half_the_heat": 0.84}, "frequency_below_which_heat_is_carried_cm-1": {"50%": 39, "90%": 82}, "percent_of_heat_by_frequency_cm-1": {"0 to 20": 14, "20 to 40": 38, "40 to 60": 31, "60 to 80": 7, "80 to 100": 3, "100 to 120": 3, "over 120": 4}, "percent_of_heat_by_branch": {"1": 32, "2": 27, "3": 22, "4": 6, "5": 2, "6": 1, "7 to 42": 11}, "modes_that_carry_the_most_heat": [{"branch": 3, "at": "q = (0, 1/5, 0)", "equivalent_wavevectors": 2, "frequency_cm-1": 24, "speed_km_per_s": 3.8, "lifetime_ps": 51, "percent_of_heat": 2.2}, {"branch": 3, "at": "q = (0, 0, 1/7)", "equivalent_wavevectors": 2, "frequency_cm-1": 25, "speed_km_per_s": 4.0, "lifetime_ps": 43, "percent_of_heat": 2.0}, {"branch": 3, "at": "q = (0, 1/5, 1/7)", "equivalent_wavevectors": 4, "frequency_cm-1": 38, "speed_km_per_s": 4.2, "lifetime_ps": 21, "percent_of_heat": 1.9}, {"branch": 3, "at": "q = (1/7, 1/5, 0)", "equivalent_wavevectors": 4, "frequency_cm-1": 39, "speed_km_per_s": 4.2, "lifetime_ps": 20, "percent_of_heat": 1.8}, {"branch": 3, "at": "q = (1/7, 0, 0)", "equivalent_wavevectors": 2, "frequency_cm-1": 25, "speed_km_per_s": 4.0, "lifetime_ps": 40, "percent_of_heat": 1.8}, {"branch": 2, "at": "q = (0, 1/5, 1/7)", "equivalent_wavevectors": 4, "frequency_cm-1": 20, "speed_km_per_s": 2.5, "lifetime_ps": 56, "percent_of_heat": 1.7}, {"branch": 2, "at": "q = (0, 1/5, 0)", "equivalent_wavevectors": 2, "frequency_cm-1": 17, "speed_km_per_s": 2.7, "lifetime_ps": 72, "percent_of_heat": 1.6}, {"branch": 2, "at": "q = (1/7, 1/5, 0)", "equivalent_wavevectors": 4, "frequency_cm-1": 20, "speed_km_per_s": 2.4, "lifetime_ps": 52, "percent_of_heat": 1.5}], "heat_capacity_weighted_anharmonic_linewidth_percent_of_frequency": 1.9, "cubic_forces_at_classical_thermal_displacements_percent_of_harmonic": 25, "four_phonon_percent_of_heat_carrying_phonons_scattering": 14, "tunnelling_percent_of_conductivity": 4}, "structure": {"cell": {"a": 7.966, "b": 10.873, "c": 7.969, "beta": 89.98}, "sites": [["Zn", "2a", 0, 0, 0], ["Mn", "2b", 0, 0.5009, 0.5], ["Al", "2a", 0, 0.5012, 0], ["Al", "2b", 0, 0.9996, 0.5], ["Al", "4c", 0.2494, 0.7504, 0.247], ["Se", "4c", 0.0031, 0.1305, 0.2554], ["Se", "4c", 0.0057, 0.6341, 0.7608], ["Se", "4c", 0.2402, 0.8665, 0.5027], ["Se", "4c", 0.2437, 0.3704, 0.0057]], "relaxed_in": "r²SCAN", "starting_structure": "a guess, made by putting other elements into another crystal's structure, and relaxing or resizing it with learned potentials"}, "ground_state": {"method": "r²SCAN", "program": "dft", "energy_above_hull_meV_per_atom": 1, "magnetic_order": "antiferromagnetic"}, "notes_on_the_results": {"notes": ["The forces are those of the antiferromagnetic state that was calculated, at 0 K. Its spins then have less symmetry than the crystal, so the fit averages the force constants over their domains, and misses the harmonic forces by 0.7%. Heat that the spins carry is left out, and so is their scattering of phonons. That scattering would lower the lattice's part, above all where the spins are disordered. In our test at 300 K, MnF₂, MnO and MnTe, and NiO and Fe₂O₃ with a U, came out at 0.7 to 1.4 times their measured conductivities, but Cr₂O₃ at 3.4 times.", "The conductivity would be 18% higher without four-phonon scattering, and unchanged in the relaxation-time approximation.", "Our own correction for the longest sound waves, which phono3py's mesh samples poorly, gives 13% of the conductivity.", "The grains' walls are taken to scatter every phonon. The conductivity in grains includes 0.14 W/(m K) of tunnelling, which was calculated again with the walls' scattering added to the modes' widths. The values by axis within one grain include tunnelling.", "Tunnelling isn't calculated again for the mean values without four-phonon scattering and with one isotope of each element, but is held at 0.14 W/(m K).", "By the fitted force constants, the lowest optical mode at Γ is 55 cm⁻¹, with 66% of its kinetic energy on Se (24% on Se2 and 22% on Se1), 12% on Zn, 11% on Mn and 11% on Al; and the lowest mode of the waves that double the cell, at q = (0, 0, 1/2), is 37 cm⁻¹, moving the atoms mostly along a, with 71% of its kinetic energy on Se (33% on Se4 and 20% on Se2), 15% on Zn and 13% on Al. Under 40 cm⁻¹ the fit can be off by tens of cm⁻¹, and can hide a weak instability. A mode can be low because its atoms are heavy, so these shares needn't show which atom is held most loosely.", "A separate calculation of its harmonic spectrum, by frozen waves, found no imaginary mode at its own wavevectors.", "The remaining notes are on the crystal's structure and ground state.", "Without a U, the gap in r²SCAN of a compound with moments on an open d shell can be several times too narrow."]}, "run_times": {"this_property": ["Drawing of randomly displaced supercells: 2 s on 4 vCPUs (AMD EPYC).", "r²SCAN single point, 74 runs (spin-polarised): from 32 s (84 atoms, 4 k-points) to 3.8 min (140 atoms, 2 k-points) on 16 vCPUs, summing to 1.7 h.", "PBEsol+U single point, 2 runs (28 atoms, spin-polarised): 24 s (16 k-points) and 60 s (72 k-points) on 16 vCPUs (Intel Xeon).", "PBEsol+U relaxation (28 atoms, 16 k-points, spin-polarised, 5 steps): 32 s on 16 vCPUs (Intel Xeon).", "PBEsol+U single point with band energies, 3 runs (28 atoms, 72 k-points, spin-polarised): from 60 s (bands at 30 k-points) to 2.2 min (bands at 86 k-points) on 16 vCPUs, summing to 5.2 min.", "PBEsol+U DFPT permittivity and Born charges with their ground state (28 atoms, 24 k-points, further k-points of its own for the field's response, spin-polarised): 7.9 min on 16 vCPUs (AMD EPYC).", "phono3py and FourPhonon, phonon Boltzmann transport with three-phonon scattering and randomly sampled four-phonon processes, after a fit of force constants to given forces (14 atoms, 490 three-phonon q-points): 7.8 min on 16 vCPUs (Intel Xeon).", "Together these used 34 vCPU-hours."]}}